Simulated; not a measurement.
{"material": "amorphous Ga₂₉Ge₂₉In₂₉Zn₁₃ oxide", "nominal_atomic_percent": {"Ga": 11.24, "Ge": 11.24, "In": 11.24, "O": 61.24, "Zn": 5.04}, "how_its_cells_were_made": "The learned potential PET-MAD-S 1.6 cooled 6 melts of about 98 atoms (starting temperature 3300 to 3700 K) at 73 to 81 K/ps, with its pressure corrected to DFT's, to 45% of their starting temperature, and then to 300 K in a few ps. VASP, in r²SCAN+rVV10 without spin, then relaxed each glass's atoms and volume at 0 K. Springs kept the hot anions from pairing. So fast a quench leaves more disorder than a real glass has, and the composition may really crystallise or unmix.", "cell": "Number 2 of 6. One cell's values scatter about the glass's.", "atoms_in_the_cell": {"Ga": 11, "Ge": 11, "In": 11, "O": 60, "Zn": 5}, "structure": {"method": "A learned potential's quench, last relaxed in r²SCAN+rVV10 by our DFT code.", "cubic_cell_side_angstrom": 10.848, "positions_angstrom": {"Ga": [[2.31, 4.88, 8.77], [6.73, 10.39, 10.75], [7.91, 5.84, 10.77], [1.41, 0.86, 5.32], [8.31, 7.64, 8.4], [7.95, 2.44, 9.4], [6.38, 10.21, 3.05], [9.1, 2.94, 6.59], [10.33, 4.86, 8.95], [4.26, 1.08, 1.3], [1.17, 10.8, 2.68]], "Ge": [[8.09, 7.7, 2.76], [5.49, 8.72, 8.67], [2.52, 5.3, 2.43], [4.05, 6.61, 6.55], [10.25, 9.66, 6.89], [0.59, 7.96, 2.26], [9.58, 3.63, 3.72], [5.35, 6.44, 3.23], [1.82, 10.71, 10.29], [5.9, 2.89, 6.75], [9.63, 0.19, 0.41]], "In": [[3.09, 3.61, 5.75], [3.27, 8.91, 4.51], [9.87, 7.01, 5.3], [9.09, 0.24, 4.08], [0.22, 7.85, 9.8], [4.52, 3.94, 0.58], [6.36, 2.86, 3.52], [4.67, 1.19, 8.73], [5.69, 5.29, 8.87], [2.49, 9.69, 7.54], [7.34, 5.56, 5.56]], "O": [[2.47, 3.99, 1.27], [6.71, 0.87, 9.44], [1.51, 2.42, 6.23], [4.51, 10.03, 7.95], [7.11, 0.9, 3.89], [0.24, 10.63, 4.39], [10.08, 7.82, 3.32], [4.35, 6.99, 4.63], [6.95, 6.84, 9.44], [8.73, 1.69, 0.16], [3.84, 4.95, 9.71], [6.7, 3.46, 8.33], [8.08, 9.5, 2.86], [2.5, 0.19, 1.06], [4.93, 10.02, 4.09], [0.16, 0.41, 10.18], [6.04, 1.09, 6.83], [4.9, 2.68, 5.11], [2.31, 4.51, 3.97], [10.76, 3.52, 2.42], [9.85, 4.39, 7.27], [8.2, 3.35, 2.66], [9.77, 8.95, 8.45], [5.78, 0.04, 1.44], [0.66, 0.03, 7.16], [8.45, 9.81, 0.09], [9.42, 6.56, 9.65], [9.42, 5.07, 4.65], [6.39, 4.7, 0.07], [8.94, 4.11, 10.14], [0.99, 6.12, 9.02], [7.07, 9.05, 7.96], [0.23, 8.8, 0.8], [1.02, 3.57, 9.05], [4.13, 5.93, 2.05], [2.52, 0.77, 8.94], [5.48, 5.43, 6.62], [4.63, 7.26, 8.17], [8.5, 6.69, 6.86], [2.95, 10.7, 5.7], [8.86, 1.69, 7.92], [1.93, 9.11, 9.52], [6.2, 7.76, 2.49], [6.2, 5.04, 3.78], [2.84, 5.34, 6.93], [4.72, 2.59, 2.28], [1.29, 6.41, 1.94], [8.52, 6.59, 1.49], [2.94, 8.01, 6.35], [5.46, 9.13, 10.34], [4.25, 2.93, 7.55], [9.7, 2.29, 4.9], [4.34, 2.0, 10.59], [2.17, 1.28, 3.51], [0.29, 8.35, 6.15], [7.36, 3.41, 5.78], [7.87, 7.27, 4.45], [1.87, 9.02, 2.94], [10.31, 0.41, 2.03], [8.84, 10.29, 6.08]], "Zn": [[1.05, 1.93, 8.12], [1.71, 2.85, 2.66], [9.38, 3.31, 1.01], [7.59, 0.09, 7.53], [4.81, 0.59, 5.39]]}}, "density": {"method": "The volume that VASP's r²SCAN+rVV10 gave after the learned potential's quench.", "known_error": "It was 4% from the measured density (root mean square) in 45 oxide glasses and dense films.", "g_per_cm3": 5.35}, "thermal_conductivity": {"method": "Calculated by the harmonic theory of Allen and Feldman, in r²SCAN+rVV10 without spin, by our plane-wave PAW DFT code. That relaxed the cell's atoms again at its volume, to 0.003 eV/Å, and found its force constants by perturbation theory, at 500 eV and Γ. They were interpolated to 4×4×4 wavevectors, with the long-ranged forces of the Born charges. A mode's diffusivity sums its couplings to the others by the heat flux, and we gave that sum's delta function a Gaussian's standard deviation of 1.1 meV, which is four spacings of the lower half of the modes. The modes have Bose–Einstein statistics, and the structure is frozen at every temperature. Anharmonicity, the long free paths of sound waves, any electrons' heat and a film's interfaces are left out.", "known_error": "It usually reads low, and it failed its check on films. For about 55 bulk oxide glasses at room temperature, it gave a median 0.8 of the measured value, and 0.65 to 1.1 for eight in ten. About a quarter of those were measured as diffusivities, which we multiplied by our own heat capacities. For 19 oxide and nitride films the median was 0.8 too, but that range was 0.5 to 1.6, and it predicted the changes between one laboratory's films no better than assuming none. In–Zn and In–Ga–Zn oxides read 0.45 to 0.75, and no oxide of Hf or Zr could be checked. Other temperatures are nearly unchecked, and the cold values can be much lower still, as Si₃N₄'s was at 100 K.", "at_300_k_w_per_m_k": 0.685, "along_x_y_and_z_at_300_k_w_per_m_k": [0.683, 0.681, 0.69], "by_temperature_w_per_m_k": {"100 K": 0.399, "150 K": 0.517, "200 K": 0.594, "250 K": 0.647, "300 K": 0.685, "400 K": 0.731, "500 K": 0.757, "600 K": 0.772}}, "dielectric_response": {"method": "Perturbation theory in r²SCAN+rVV10 by our DFT code, on a shifted 2×2×2 mesh, with the ions' part from the harmonic modes at Γ. One soft mode can dominate that part in a cell.", "known_error": "These weren't themselves checked against measurements. In 356 oxide cells both constants were a median 2% above those of a method in VASP, whose static constant erred by about 25% against measured oxides. That one was 1.6 to 1.8 times too high for five of nine films with much La or Zr, and only 0.4 to 0.6 of the four highest measured constants, those of Nb₂O₅, SrTa₂O₆, LaLuO₃ and a bismuth borate.", "electronic_dielectric_constant": 3.61, "static_dielectric_constant": 9.97, "mean_born_charges_e": {"Ga": 2.94, "Ge": 3.41, "In": 3.23, "O": -1.94, "Zn": 2.14}}, "run_times": ["r²SCAN+rVV10 relaxation, perturbation theory with a field and Allen–Feldman sums in our DFT code (98 atoms): 652 s on 16 vCPUs (AMD EPYC)."]}